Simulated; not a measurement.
{"title": "HCl(g) → Cl* + H*, at two atoms of one trimer (bare As and bare As) on GaAs(111)B-2×2", "sort": "dissociative adsorption", "process": "epitaxy on GaAs from the vapour, or its doping, pretreatment or contamination", "equation": "HCl(g) → Cl* + H*", "surface": "GaAs(111)B-2×2: one As trimer and one rest atom in each 2×2 unit. It is clean. The site is two atoms of one trimer (As and As), which are bare. In the equation, * marks a group on the surface.", "molecules": ["hydrogen chloride"], "series": [{"series": "dissociative adsorption, as the reaction changes (crystal: GaAs; face: (111)B-2×2; cover of the other sites: none; at two atoms of one trimer (bare As and bare As))", "what_changes": "the reaction", "here": "HCl(g) → Cl* + H*"}, {"series": "dissociative adsorption, as the face changes (reaction: HCl(g) → Cl* + H*; crystal: GaAs; cover of the other sites: none)", "what_changes": "the face", "here": "(111)B-2×2, at two atoms of one trimer (bare As and bare As)"}, {"series": "dissociative adsorption, as the crystal changes (reaction: HCl(g) → Cl* + H*; face: (111)B-2×2; cover of the other sites: none; at two atoms of one trimer (bare As and bare As))", "what_changes": "the crystal", "here": "GaAs"}], "method": {"slab": "The slab has 6 atomic layers, and was built at the bulk's r²SCAN+rVV10 lattice constants. Its lowest two layers are held, as is the underside's ending of H on three dangling bonds in four and AsH₃ on the fourth. The top's reconstruction and cover were chosen, and weren't tested against others. For this record DFT relaxed all but the 45 held atoms of the slab's 102 (Ga₃₆As₄₈H₁₈), in a periodic cell of 13.83 by 13.83 Å at 60° (1.66 nm²) that is 30 Å high.", "dft": "Plane-wave PAW DFT in our DFT code, with a cutoff of 510 eV (around which the plane waves fade out), a 2×2 mesh of k-points shifted from Γ by 0.5 and 0.5 of a step, Gaussian smearing of 0.02 eV and a dipole correction. Each gas is one molecule in a box, at the same cutoff. Structures were converged on r²SCAN+rVV10's own forces, to 0.03 eV/Å unless a doubt says otherwise, by our optimiser, in which a learned potential only chooses the next point. Each energy is then a single point with a search for lower electronic states, magnetic ones included. The values in HSE06-D3(BJ), rev-vdW-DF2, RPBE and ωB97M-V are such single points on r²SCAN+rVV10's structures, and not those methods' own minima or saddles. RPBE has no dispersion term, so can put a state that dispersion binds, as it does a large adsorbed molecule, far too high.", "search": "Paths were searched with the potential PET-MAD (PET-MAD-S 1.6, learned from r²SCAN without spin), with D3(BJ) added. From 2 choices of reacting atoms it relaxed 101 poses with the bonds half made, tried to climb from 7 of them to saddles, and drove the bonds from 10 other starts, and found 15 paths, repeats included. 2 of the lowest paths were then tried in DFT. The record gives one that runs downhill from the gas if there is one, and otherwise the lowest, preferring those without side reactions. Each saddle has a negative curvature in DFT, and was followed down on both sides. A lower path, or another reaction altogether, may exist. Any barrier between the gas and the path's start wasn't searched for in DFT.", "zero_point_terms": "They are harmonic, from the vibrations of 7 atoms at and around the reacting bonds, with all the others held. Each is for r²SCAN+rVV10's own states, and needn't suit a method whose value is between others.", "warnings": "The optimiser's points go through the program's interface for dynamics, which can warn of a trajectory's energy whenever the search jumps to an unrelated structure. A real change of electronic state at a given structure shows against its single point, and is then listed as a doubt."}, "known_errors": ["This sort of step missed our check against measurements. Against 3 measured activation energies of hydrides' and HCl's sticking on Si(001) and Ge(001), with zero-point terms added and the lowest of our mechanisms for each, r²SCAN+rVV10 was off by 0.33 eV on average (98% of their mean size), and too low in each. On the same structures the error was 0.26 eV (77%) in HSE06-D3(BJ), 0.21 eV (62%) in rev-vdW-DF2, 0.19 eV (57%) in RPBE. An apparent activation energy of sticking is only a rough measure of the saddle's energy from the gas.", "In 94 random steps of this kind, a second search with two to four times the tries found a path more than 0.1 eV lower, or one with no barrier, in 6, where barriers averaged 1.0 eV. Six slower ones hadn't ended, and neither search can find a mechanism that wasn't among its routes.", "On our structures, mostly of non-metals, VASP's single points repeated 133 of r²SCAN+rVV10's barriers to 0.008 eV on average (1% of their mean size), and 159 reaction energies to 0.012 eV (1%). A finer k-mesh moved such values by under 0.01 eV on average (under 1%), and by 0.17 eV at most.", "Energies are electronic ones, extrapolated to no smearing, with no zero-point, thermal or entropy terms and no spin–orbit coupling. They hold for this slab and coverage, and the slab's size wasn't varied for this case."], "doubts": ["Some of these results are doubtful; see the notes after them."], "reacting_bonds": {"site_and_mechanism": "Cl goes to a surface As atom and H to the other", "bonds_to_break": ["Cl103–H104"], "bonds_free_to_break_or_stay": ["As97–As98"]}, "outcome": "One saddle was found on the path.", "values": [{"quantity": "barrier", "definition": "The energy of the saddle less that of the adsorbed complex. The path itself starts 0.21 eV above the latter, and no barrier between those two was calculated.", "eV": {"r²SCAN+rVV10": 1.39, "HSE06-D3(BJ)": 1.48, "rev-vdW-DF2": 1.28, "RPBE": 1.32, "ωB97M-V": 1.59}, "agreement": "The slab's 4 methods with dispersion span 0.31 eV, or 22% of r²SCAN+rVV10's value.", "zero_point_term_to_add_eV": {"r²SCAN+rVV10": -0.03}}, {"quantity": "saddle's energy from the gas", "definition": "The energy of the saddle less that of the reactants apart. It's negative where the saddle lies below the gas's level.", "eV": {"r²SCAN+rVV10": 1.06, "HSE06-D3(BJ)": 1.08, "rev-vdW-DF2": 0.97, "RPBE": 1.26, "ωB97M-V": 1.31}, "agreement": "The slab's 4 methods with dispersion agree on the sign, and span 0.34 eV, or 32% of r²SCAN+rVV10's value. RPBE, without dispersion, has the same sign as r²SCAN+rVV10.", "zero_point_term_to_add_eV": {"r²SCAN+rVV10": 0.0}}, {"quantity": "reverse barrier", "definition": "The energy of the saddle less that of the path's end.", "eV": {"r²SCAN+rVV10": 0.04, "HSE06-D3(BJ)": 0.07, "rev-vdW-DF2": 0.03, "RPBE": 0.04, "ωB97M-V": 0.1}, "agreement": "The slab's 4 methods with dispersion span 0.07 eV.", "zero_point_term_to_add_eV": {"r²SCAN+rVV10": -0.04}}, {"quantity": "adsorption energy", "definition": "The energy of the adsorbed complex less that of the reactants apart. It's negative where the gas binds, before it reacts. Only places near the reacting sites were searched.", "eV": {"r²SCAN+rVV10": -0.33, "HSE06-D3(BJ)": -0.4, "rev-vdW-DF2": -0.31, "RPBE": -0.07, "ωB97M-V": -0.28}, "agreement": "The slab's 4 methods with dispersion agree on the sign, and span 0.12 eV, or 36% of r²SCAN+rVV10's value. RPBE, without dispersion, has the same sign as r²SCAN+rVV10.", "zero_point_term_to_add_eV": {"r²SCAN+rVV10": 0.03}}, {"quantity": "reaction energy", "definition": "The energy of the path's end less that of the reactants apart. It's negative where the step releases energy. The product is the minimum in which this path ends, and may not be the lowest.", "eV": {"r²SCAN+rVV10": 1.02, "HSE06-D3(BJ)": 1.02, "rev-vdW-DF2": 0.94, "RPBE": 1.21, "ωB97M-V": 1.21}, "agreement": "The slab's 4 methods with dispersion agree on the sign, and span 0.27 eV, or 26% of r²SCAN+rVV10's value. RPBE, without dispersion, has the same sign as r²SCAN+rVV10.", "zero_point_term_to_add_eV": {"r²SCAN+rVV10": 0.03}}, {"quantity": "reaction energy to the lowest product found", "definition": "The same equation's energy, to the lowest product of this equation alone that DFT met in its search for paths, relaxed again. This case's series take this value. In it As97 is bonded to Cl103, As4 and As99; As98 is bonded to H104, As6 and As99; Cl103 is bonded to As97; H104 is bonded to As98.", "eV": {"r²SCAN+rVV10": -0.19, "HSE06-D3(BJ)": -0.26, "rev-vdW-DF2": -0.16, "RPBE": 0.31, "ωB97M-V": -0.24}, "agreement": "The slab's 4 methods with dispersion agree on the sign, and span 0.10 eV, or 53% of r²SCAN+rVV10's value. RPBE, without dispersion, has the opposite sign to r²SCAN+rVV10."}], "rate_constants": {"about": "log₁₀ of rates in s⁻¹ over one saddle at one site, by harmonic transition-state theory. Each takes its method's energies, and r²SCAN+rVV10's quantum vibrations of the atoms that the zero-point terms cover, with those under 50 cm⁻¹ raised to that. The spread is that of the methods with dispersion. It isn't the whole error, since tunnelling, other paths, anharmonic motion and the other atoms' entropy are left out. None is given where a barrier is too low for the theory, or from a molecule that the method binds by under 3kT. They haven't been checked against measurements, and aren't rates of growth or etching.", "tables": [{"of": "From the gas over the saddle. It's for a free site and an ideal gas at 1 Torr, and holds while adsorbed molecules mostly desorb again. None is given where they would mostly fill the site.", "rates": [{"celsius": 400, "log10_per_second": {"r²SCAN+rVV10": -4.8, "HSE06-D3(BJ)": -4.9, "rev-vdW-DF2": -4.1, "RPBE": -6.2, "ωB97M-V": -6.6}, "spread_in_decades": 2.5}, {"celsius": 550, "log10_per_second": {"r²SCAN+rVV10": -3.2, "HSE06-D3(BJ)": -3.4, "rev-vdW-DF2": -2.7, "RPBE": -4.5, "ωB97M-V": -4.8}, "spread_in_decades": 2.1}, {"celsius": 700, "log10_per_second": {"r²SCAN+rVV10": -2.2, "HSE06-D3(BJ)": -2.3, "rev-vdW-DF2": -1.7, "RPBE": -3.2, "ωB97M-V": -3.5}, "spread_in_decades": 1.8}]}, {"of": "From the adsorbed complex over the saddle. The molecule can desorb instead, so this doesn't rank gases by how readily they react.", "rates": [{"celsius": 400, "log10_per_second": {"r²SCAN+rVV10": 2.2, "HSE06-D3(BJ)": 1.5, "rev-vdW-DF2": 3.0, "RPBE": null, "ωB97M-V": 0.7}, "spread_in_decades": 2.3}, {"celsius": 550, "log10_per_second": {"r²SCAN+rVV10": 4.1, "HSE06-D3(BJ)": 3.5, "rev-vdW-DF2": 4.7, "RPBE": null, "ωB97M-V": 2.8}, "spread_in_decades": 1.9}, {"celsius": 700, "log10_per_second": {"r²SCAN+rVV10": 5.4, "HSE06-D3(BJ)": 4.9, "rev-vdW-DF2": 5.9, "RPBE": null, "ωB97M-V": null}}]}, {"of": "Backwards from the path's end over the saddle.", "rates": [{"celsius": 400, "log10_per_second": {"r²SCAN+rVV10": null, "HSE06-D3(BJ)": null, "rev-vdW-DF2": null, "RPBE": null, "ωB97M-V": 12.2}}, {"celsius": 550, "log10_per_second": {"r²SCAN+rVV10": null, "HSE06-D3(BJ)": null, "rev-vdW-DF2": null, "RPBE": null, "ωB97M-V": 12.3}}, {"celsius": 700, "log10_per_second": {"r²SCAN+rVV10": null, "HSE06-D3(BJ)": null, "rev-vdW-DF2": null, "RPBE": null, "ωB97M-V": 12.4}}]}]}, "states": {"about": "All of these are r²SCAN+rVV10's, unless a key names another method. An atom's number is its place in the cell, and a bonded neighbour is any atom within about 1.3 times the sum of the covalent radii, which at a saddle can be a mere contact. Energies count from the surface before the step, with any arriving gas far away. An imaginary wavenumber is from DFT's curvature along a direction that the optimiser's model gave, so its size is a lower limit. Stiff vibrations are the harmonic ones above 1300 cm⁻¹, of the atoms around the reacting bonds alone. Bader's charges are left out where their basins were doubtful, and on a slab with covalent bonds between like atoms, where their signs can mislead. Löwdin's are on another scale, and are too positive by the electrons that their orbitals miss, as their mean shows. A slab's gap and edges are those of the whole thin slab at its k-points, surface states and underside included, so they aren't the material's own. Those points omit Γ, so they can overstate even the slab's gap, and serve only to compare states. Where a molecule has no bound empty level, its LUMO is a state of its box. The dipole is the whole cell's, and is positive where its positive end is on top.", "in_order": [{"state": "the surface before the step", "is": "a minimum", "lengths_Å": {"As97–As98": 2.48}, "bonded_neighbours_Å": {"As97": "As4 2.45, As98 2.48, As99 2.49", "As98": "As6 2.45, As99 2.48, As97 2.48"}, "loewdin_charges_e": {"As97": 0.08, "As98": 0.08, "mean of all atoms": 0.03}, "gap_eV": {"r²SCAN+rVV10": 1.77, "HSE06-D3(BJ)": 2.16}, "band_edges_from_the_vacuum_eV": {"r²SCAN+rVV10": {"highest_filled": -5.3, "lowest_empty": -3.53}, "HSE06-D3(BJ)": {"highest_filled": -5.48, "lowest_empty": -3.32}}, "dipole_e_Å": -1.54}, {"state": "the arriving gas", "is": "a molecule of HCl", "lengths_Å": {"Cl103–H104": 1.28}, "stiff_vibrations_per_cm": [2974], "bonded_neighbours_Å": {"Cl103": "H104 1.28", "H104": "Cl103 1.28"}, "loewdin_charges_e": {"Cl103": -0.19, "H104": 0.28, "mean of all atoms": 0.05}, "homo_lumo_gap_eV": {"r²SCAN+rVV10": 7.77, "HSE06-D3(BJ)": 8.29}}, {"state": "the adsorbed complex", "is": "a minimum off the path, the lowest that was found with the gas whole, which may lie at another site", "energy_eV": -0.33, "lengths_Å": {"Cl103–H104": 1.32, "H104–As10": 2.29, "Cl103–As10": 3.61}, "stiff_vibrations_per_cm": [2383], "bonded_neighbours_Å": {"As10": "Ga20 2.42, Ga24 2.42, Ga21 2.42", "Cl103": "H104 1.32", "H104": "Cl103 1.32"}, "loewdin_charges_e": {"As10": -0.17, "Cl103": -0.25, "H104": 0.21, "mean of all atoms": 0.03}, "gap_eV": {"r²SCAN+rVV10": 1.77, "HSE06-D3(BJ)": 2.16}, "dipole_e_Å": -1.77}, {"state": "the path's start", "is": "a minimum", "energy_eV": -0.12, "lengths_Å": {"Cl103–As97": 3.9, "H104–As98": 2.68, "Cl103–H104": 1.29, "As97–As98": 2.48}}, {"state": "the saddle", "is": "a saddle", "energy_eV": 1.06, "lengths_Å": {"Cl103–As97": 2.94, "H104–As98": 1.53, "Cl103–H104": 2.19, "As97–As98": 2.44}, "angles_deg": {"H104–Cl103–As97": 73, "As98–As97–Cl103": 68, "Cl103–H104–As98": 108, "As97–As98–H104": 100}, "imaginary_wavenumber_per_cm": 430, "stiff_vibrations_per_cm": [2017], "bonded_neighbours_Å": {"As97": "As98 2.44, As4 2.51, As99 2.54", "As98": "H104 1.53, As6 2.42, As99 2.44, As97 2.44", "Cl103": "none", "H104": "As98 1.53"}, "loewdin_charges_e": {"As97": 0.22, "As98": 0.33, "Cl103": -0.48, "H104": 0.13, "mean of all atoms": 0.03}, "gap_eV": {"r²SCAN+rVV10": 1.79, "HSE06-D3(BJ)": 2.18}, "dipole_e_Å": -2.13}, {"state": "the path's end", "is": "a minimum", "energy_eV": 1.02, "lengths_Å": {"Cl103–As97": 2.8, "H104–As98": 1.5, "Cl103–H104": 2.68, "As97–As98": 2.43}, "stiff_vibrations_per_cm": [2225], "bonded_neighbours_Å": {"As97": "As98 2.43, As4 2.54, As99 2.54", "As98": "H104 1.50, As6 2.41, As97 2.43, As99 2.43", "Cl103": "none", "H104": "As98 1.50"}, "loewdin_charges_e": {"As97": 0.25, "As98": 0.37, "Cl103": -0.49, "H104": 0.11, "mean of all atoms": 0.03}, "gap_eV": {"r²SCAN+rVV10": 1.73, "HSE06-D3(BJ)": 2.16}, "dipole_e_Å": -2.07}]}, "structures": {"about": "Positions in Å of the reacting groups and the atoms that hold them, with the vacuum along +z. The slab is periodic in its plane, so two bonded atoms may be printed a cell apart. The minima and saddles are r²SCAN+rVV10's.", "the path's start": "As4 8.11 2.07 16.18; As6 11.45 3.99 16.18; As97 8.50 2.75 18.50; As98 10.64 4.00 18.49; As99 8.49 5.24 18.50; Cl103 9.55 3.93 22.07; H104 10.47 3.93 21.16", "the saddle": "As4 8.10 2.06 16.24; As6 11.50 3.99 16.09; As97 8.47 2.72 18.64; As98 10.53 3.99 18.31; As99 8.47 5.26 18.63; Cl103 9.39 4.00 21.11; H104 11.09 3.99 19.73", "the path's end": "As4 8.10 2.06 16.26; As6 11.50 3.99 16.09; As97 8.48 2.72 18.68; As98 10.51 3.99 18.29; As99 8.48 5.27 18.68; Cl103 9.20 3.99 21.07; H104 11.39 3.99 19.51"}, "notes_on_the_results": {"doubts": ["Another proposed path, which might be lower, came to nothing in DFT. The path has a hump, at which no saddle was found."]}, "run_times": ["relaxations with the learned potential PET-MAD and D3(BJ) (102 atoms): 36 s on 8 vCPUs (Intel Xeon).", "search for the step's paths with the learned potential PET-MAD and D3(BJ) (104 atoms): 952 s on 16 vCPUs (AMD EPYC).", "r²SCAN+rVV10 relaxation in our DFT code, with the learned potential PET-MAD choosing the steps, 5 runs (102 to 104 atoms): 81 to 448 s each on 16 vCPUs (AMD EPYC, Intel Xeon).", "r²SCAN+rVV10 single point in our DFT code, with a search for lower electronic states, 8 runs (102 to 104 atoms): 291 to 777 s each on 16 vCPUs (AMD EPYC, Intel Xeon).", "r²SCAN+rVV10 relaxation of a molecule in our DFT code, with the learned potential PET-MAD choosing the steps (2 atoms): 14 s on 8 vCPUs (AMD EPYC).", "r²SCAN+rVV10 single point of a molecule in our DFT code, with a search for lower electronic states (2 atoms): 17 s on 8 vCPUs (AMD EPYC).", "r²SCAN+rVV10 search for saddles and their ends in our DFT code, with the learned potential PET-MAD choosing the steps (104 atoms): 6,490 s on 16 vCPUs (AMD EPYC).", "search for the lowest product with the learned potential PET-MAD and D3(BJ) (104 atoms): 158 s on 16 vCPUs (AMD EPYC).", "rev-vdW-DF2 single point in our DFT code, with a search for lower electronic states, 2 runs (102 to 104 atoms): 206 to 288 s each on 16 vCPUs (AMD EPYC, Intel Xeon).", "RPBE single point in our DFT code, with a search for lower electronic states, 2 runs (102 to 104 atoms): 148 to 193 s each on 16 vCPUs (AMD EPYC).", "HSE06-D3(BJ) single point in our DFT code, with a search for lower electronic states (104 atoms): 46 s on one H100.", "ωB97M-V single point in our DFT code, with a search for lower electronic states (104 atoms): 108 s on one H100.", "rev-vdW-DF2 single point of a molecule in our DFT code, with a search for lower electronic states (2 atoms): 9 s on 8 vCPUs (AMD EPYC).", "RPBE single point of a molecule in our DFT code, with a search for lower electronic states (2 atoms): 5 s on 8 vCPUs (AMD EPYC).", "HSE06-D3(BJ) single point of a molecule in our DFT code, with a search for lower electronic states (2 atoms): 9 s on 8 vCPUs (AMD EPYC).", "ωB97M-V single point of a molecule in our DFT code, with a search for lower electronic states (2 atoms): 22 s on 8 vCPUs (AMD EPYC).", "HSE06-D3(BJ) single point in our DFT code, with a search for lower electronic states (102 atoms): 1,326 s on 32 vCPUs (AMD EPYC).", "ωB97M-V single point in our DFT code, with a search for lower electronic states (102 atoms): 4,846 s on 32 vCPUs (Intel Xeon).", "rev-vdW-DF2 single points on 3 structures in our DFT code, with a search for lower electronic states (104 atoms): 971 s on 16 vCPUs (Intel Xeon).", "RPBE single points on 3 structures in our DFT code, with a search for lower electronic states (104 atoms): 711 s on 16 vCPUs (Intel Xeon).", "HSE06-D3(BJ) single points on 3 structures in our DFT code, with a search for lower electronic states (104 atoms): 101 s on one H100.", "ωB97M-V single points on 3 structures in our DFT code, with a search for lower electronic states (104 atoms): 323 s on one H100.", "r²SCAN+rVV10 force constants by finite differences in our DFT code, 4 runs (102 to 104 atoms): 1,048 to 2,413 s each on 16 vCPUs (AMD EPYC, Intel Xeon).", "r²SCAN+rVV10 force constants by finite differences in our DFT code (2 atoms): 20 s on 8 vCPUs (AMD EPYC)."]}